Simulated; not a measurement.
{"formula": "Hf4Ir5Zn", "space_group": "P4/mmm", "property": "optical response and colour of a metal", "method": {"name": "r²SCAN", "program": "dft", "known_error": "In our tests on 21 metals, its reflectance near 633 nm missed the measured one by 4 percentage points in the median, but by 19 to 28 in copper, TiN and AuAl₂, and in an earlier test by 38 in VN."}, "notes": ["The spectrum is that of independent particles, without local fields or spin–orbit coupling. The free electrons' damping isn't calculated, but taken as 0.1 eV. The transitions between bands are smeared by 0.1 eV, and their lifetimes, which would smooth peaks and dips, are left out.", "A reflectance is a flat surface's at normal incidence, and the colour is that of its mirror reflection in daylight. They and ε are means over polarisations. The film is free-standing and has that mean ε, and the sunlight is AM1.5G. The sphere is far smaller than the wavelength, and a value for a range is a mean over photon energy. The dip is the lowest clear local minimum from 390 to 750 nm, and its place is only rough.", "The lowest plasmon is taken as the first energy at which ε₁ rises through zero with an ε₂ under 2, or under 5 if that zero is sharp. The strongest peak of energy loss can lie far higher. Over 8 eV ε₁ often grazes zero, so the plasmon can be many eV wide, and another zero could have counted. Its energy hasn't been tested against measurement."], "structure": {"cell": {"a": 3.325, "c": 15.111}, "sites": [["Hf", "2g", 0, 0, 0.1039], ["Hf", "2g", 0, 0, 0.3137], ["Ir", "1c", 0.5, 0.5, 0], ["Ir", "2h", 0.5, 0.5, 0.2046], ["Ir", "2h", 0.5, 0.5, 0.4073], ["Zn", "1b", 0, 0, 0.5]], "relaxed_in": "r²SCAN", "starting_structure": "a calculated one from the Alexandria database"}, "values": {"unscreened_plasma_energy_of_free_electrons_eV": 5.16, "least_unscreened_plasma_energy_over_polarisations_eV": 1.41, "polarisation_of_plasmon_and_onset": "across c", "lowest_plasmon_eV": 16.14, "interband_onset_eV": null, "reflectance_percent": {"450 nm": 42, "550 nm": 41, "633 nm": 47, "650 nm": 49}, "permittivity_at_633_nm": {"ε1": 2.3, "ε2": 15}, "dip_in_reflectance": {"wavelength_nm": 500, "reflectance_percent": 41}, "interband_ε2": {"0.5 eV": 47, "0.75 eV": 21, "1 eV": 22, "1.25 eV": 19, "1.5 eV": 16, "2 eV": 14, "3 eV": 15, "5 eV": 14}, "colour_CIELAB": {"L*": 71, "a*": 4, "b*": 0, "C*": 4}, "sunlight_absorbed_by_an_opaque_piece_percent": 43, "daylight_through_a_10_nm_film_percent": 31, "width_of_hyperbolic_range_eV": 0.31, "absorption_of_a_small_sphere_in_water_um2_per_um3": {"400 to 700 nm": 14, "700 to 1350 nm": 6.1}, "mean_interband_ε2_from_800_to_2500_nm": 22}, "ground_state": {"method": "r²SCAN", "program": "dft", "energy_above_hull_meV_per_atom": 66, "magnetic_order": "none"}, "notes_on_the_results": {"notes": ["The free electrons' plasma energy is 5.16 eV (6.2 across c and 1.4 along c). The plasmon is given for light polarised across c, where the crystal conducts best. That polarisation's ε₁ first rises through zero at 2.02 eV, but with an ε₂ of 9.5 that is too damped to count as a plasmon. The lowest zero that is sharp, or has little loss, is the plasmon at 16.14 eV.", "Up to 8 eV, the mean ε₂ of the transitions between bands has a local peak of 16 at 3.3 eV. For light polarised across c, the ε₂ of the transitions between bands is already over 1 at 0.3 eV, the lowest energy that is looked at, so no onset is given. A clear window, in which it stays under 1 just above the plasmon, is looked for only where the plasmon lies under 5 eV.", "At 633 nm, by axis, ε is −1.0 + 10i across c and 8.9 + 25i along c. Depending on the polarisation, it reflects 44% across c and 53% along c, a contrast of 9 points.", "Between 0.5 and 5 eV, a small sphere of it in water absorbs with its most prominent peak at 2.01 eV, where its cross-section for each volume is 16 μm² per μm³ and ε is −0.14 + 9.5i for the polarisation that absorbs most. By 5 eV that cross-section has risen further, to 37. The sphere's plasmon needs ε₁ near −3.5 and a small ε₂.", "From 0.68 eV to 0.99 eV the crystal is hyperbolic: ε₁ is negative for one polarisation and positive for another, and in both larger in size than ε₂. The loss matters least at 0.80 eV, where ε is −58 + 29i across c and 28 + 17i along c. Its lower end is set by the positive ε₁, and just beyond it ε is 16 + 17i along c. Its upper end is set by the positive ε₁, and just beyond it ε is 28 + 28i along c."]}, "run_times": {"this_property": ["r²SCAN single point with independent-particle optics (10 atoms, 324 k-points, 162-point k-mesh for the optics, 201 bands, k·p interpolation between the k-points): 3.2 min on 4 vCPUs (Intel Xeon)."]}}